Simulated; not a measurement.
{"material": "amorphous SiO₂/largely crystalline HfO₂ with an oxide layer of 75% Ti and 25% Sn", "family": "dipole layers between amorphous silica and largely crystalline hafnia", "design": {"dopant": "Sn", "codopant": "Ti", "share": 75}, "added_cations_1e14_per_cm2": {"Sn": 1.81, "Ti": 5.44}, "method": "Learned potentials made this structure. NEP89 quenched the two films, and PET-MAD relaxed them, and then, with every mass set to 25 u, melted the middle of the stack at 5000 K, held it at 3200 K for 4.5 ps, cooled it to 1400 K in 9 ps and then to 100 K, and relaxed it. r²SCAN at 500 eV (PAW, Γ point, dipole correction) then relaxed it for up to 12 steps, towards 0.12 eV/Å. Atoms tagged 0 stayed where the potentials put them, and those tagged 2 moved as one body. The undoped stacks' and crystalline oxides' values were calculated beforehand in the DFT code, with the same PAW files. A threshold shift is the vacuum step of a blank, which is the same stack with a layer of HfO₂, less this stack's.", "check_against_measurements": "This method missed its check: for six elements, differences between mean shifts were 0.32 V off, where 0.25 was allowed and predicting no change gives 0.44. That supports a large change's direction, and not its size. The other quantities are unchecked. No measured shift was compared for Sn. Measured with Ti alone, in other stacks: about +0.25 V for 1 nm of its oxide (Maeng et al., Applied Physics Letters 96, 082905, 2010).", "limits": "There is no silicon channel, gate metal or fixed charge, and the layer was put at the interface by hand. The potentials have no explicit long-range electrostatics. PET-MAD's energies favour large dipoles more than r²SCAN's do, so it probably exaggerates differences between layers. The slab's free faces can set its gap. The melt's height is fixed by an assumed volume for each oxide, which the added thickness mostly repeats.", "note": "This is one small glass. Its step scatters from glass to glass by 0.6 to 1.2 V, depending on the layer, so only the mean of many is a prediction. A state's shares are as the DFT code divides it among the atoms, and another division would give other shares.", "zero_of_the_shifts": "The blank only adds HfO₂ to HfO₂, which should shift nothing, yet its vacuum step lies 0.26 ± 0.05 V from that of the stack with no layer, for an unknown cause. So the zero of these shifts is unsure by about that much, and those from the blank were mostly more negative than the measured ones. This layer's mean shift is negative from the blank and positive from the stack with no layer, so the calculation doesn't show which way it moves a threshold.", "threshold_shift_of_all_cells_V": {"mean": -0.15, "standard_error": 0.065, "cells": 123, "mean_from_the_stack_with_no_layer": 0.126}, "r2SCAN": {"vacuum_step_hafnia_less_silica_eV": -1.799, "slab_gap_eV": 3.549, "highest_filled_state_shares": {"Si": 0.01, "O": 0.95, "Hf": 0.02, "Sn": 0.0, "Ti": 0.02}, "lowest_empty_state_shares": {"Si": 0.0, "O": 0.17, "Hf": 0.04, "Sn": 0.0, "Ti": 0.79}, "threshold_shift_V": -0.293, "largest_force_left_eV_per_angstrom": 0.074, "dopants": {"Sn": {"effective_coordination_number": 5.11, "oxygen_bond_angstrom": 2.02, "share_of_its_oxygens_on_Si": 0.27, "share_of_its_oxygens_on_Hf": 0.73}, "Ti": {"effective_coordination_number": 3.99, "oxygen_bond_angstrom": 1.844, "share_of_its_oxygens_on_Si": 0.18, "share_of_its_oxygens_on_Hf": 0.64}}, "Si_O_Si_bridges": 44, "oxygens_on_one_Si": 8, "O_O_bonds": 0}, "structure_from_the_learned_potentials": {"cell_angstrom": [10.5, 10.5, 29.0], "elements": "Si O Si Si Si O O O O Si O O Si O O O O O Si O O Si O O Si Si O Si O Si O O O O Si O O Si O Si O O O Si Si O Si Si Si O Si O O O Si O O O O O O O O Si O O O O O Si O O O Hf Hf Hf Hf Hf Hf O Hf O Hf O O O O O Hf Hf O O O O Hf O O O Hf O O O O O Hf O O O O Hf Hf Hf Hf O O O O O O O O Hf O Hf O O O Hf O O O O Hf O O O O Hf O Hf O O Hf O O Sn O O Ti O O Ti Ti O O O O O O O O Ti O Ti Sn Ti O O", "tags": "111101100011101111100011001001100010010001111001001111000110010000110111121221211111212122211222211112121211212212112211112112211122112222221222111111111111111111111111", "positions_angstrom": [[8.835, 8.759, 11.909], [8.411, 10.319, 12.049], [4.903, 8.781, 10.086], [2.494, 7.625, 9.403], [8.864, 7.868, 6.338], [10.165, 1.822, 11.503], [1.926, 6.84, 10.698], [5.533, 2.681, 6.676], [7.373, 4.471, 6.036], [2.384, 2.802, 8.891], [9.391, 5.173, 13.821], [9.266, 4.07, 10.293], [5.056, 6.202, 11.62], [10.433, 10.126, 8.567], [3.318, 8.989, 9.693], [8.56, 1.13, 9.711], [8.289, 8.248, 10.473], [3.228, 1.642, 9.649], [7.526, 7.543, 9.251], [9.747, 3.645, 5.387], [7.304, 3.575, 8.48], [9.928, 2.061, 5.767], [6.175, 5.942, 12.721], [10.465, 8.783, 11.817], [4.35, 5.27, 8.796], [6.373, 3.944, 7.186], [2.418, 8.413, 12.719], [0.784, 9.171, 7.554], [3.167, 4.187, 8.676], [2.318, 6.864, 12.281], [1.144, 6.287, 13.185], [6.188, 0.344, 5.657], [8.029, 0.079, 7.502], [1.421, 7.861, 8.24], [0.032, 3.277, 10.907], [2.064, 2.247, 7.428], [4.922, 0.519, 8.009], [6.052, 2.208, 12.062], [10.311, 8.581, 6.417], [8.949, 4.845, 6.168], [3.718, 6.763, 8.875], [5.546, 3.313, 13.176], [3.667, 5.94, 12.537], [8.454, 4.61, 9.019], [4.754, 1.086, 9.602], [1.906, 10.106, 6.871], [2.13, 1.106, 6.295], [8.679, 1.217, 11.326], [5.07, 1.144, 6.509], [5.334, 5.141, 7.527], [1.016, 9.198, 12.995], [4.962, 7.788, 11.35], [5.28, 10.298, 10.424], [7.662, 5.943, 9.486], [7.746, 10.481, 5.896], [3.649, 1.097, 5.711], [9.071, 6.394, 5.663], [5.054, 5.24, 10.3], [3.805, 10.249, 14.673], [9.815, 1.931, 7.396], [0.899, 1.515, 5.296], [5.628, 0.876, 12.89], [9.45, 4.824, 7.725], [9.256, 0.728, 8.335], [8.181, 7.773, 7.823], [7.981, 8.925, 5.457], [0.704, 4.002, 12.168], [5.497, 2.252, 10.505], [8.751, 1.072, 5.179], [0.415, 4.891, 13.499], [6.026, 8.142, 9.093], [1.061, 3.115, 9.704], [3.799, 3.375, 18.653], [7.009, 9.127, 23.391], [2.97, 10.271, 16.41], [8.759, 6.543, 22.292], [5.257, 1.291, 22.29], [3.465, 5.066, 19.716], [5.257, 6.54, 22.294], [5.383, 7.322, 16.007], [7.126, 5.048, 19.674], [1.668, 3.785, 20.12], [5.23, 1.988, 18.095], [1.454, 9.046, 16.638], [1.756, 10.422, 23.761], [9.237, 0.046, 15.74], [0.012, 5.134, 21.813], [0.034, 6.659, 18.303], [0.008, 9.13, 23.392], [1.757, 6.541, 22.297], [0.005, 10.384, 21.808], [3.789, 8.914, 17.765], [6.603, 3.351, 18.738], [3.506, 10.379, 21.806], [0.008, 3.877, 23.394], [7.009, 2.404, 22.002], [1.756, 2.728, 23.818], [6.979, 0.858, 18.173], [8.62, 7.627, 18.412], [9.856, 9.227, 17.913], [0.033, 1.406, 18.204], [8.759, 7.978, 23.819], [1.716, 1.008, 20.197], [5.257, 10.42, 23.763], [6.856, 9.965, 19.697], [0.009, 7.66, 22.002], [1.534, 1.283, 15.841], [4.942, 1.682, 16.131], [8.756, 10.42, 23.767], [3.541, 10.004, 19.728], [8.759, 1.292, 22.292], [3.508, 9.127, 23.39], [10.42, 10.227, 19.609], [1.758, 7.981, 23.821], [5.288, 5.784, 20.209], [7.001, 6.254, 18.137], [7.01, 10.377, 21.806], [3.507, 7.653, 22.005], [5.156, 8.912, 20.035], [1.259, 4.102, 17.645], [8.872, 7.546, 16.126], [5.307, 4.944, 14.292], [0.008, 2.412, 21.999], [1.958, 7.526, 18.04], [10.161, 2.189, 14.318], [7.009, 7.654, 22.003], [8.755, 5.17, 23.764], [0.139, 5.137, 19.637], [8.752, 1.048, 20.153], [6.868, 8.709, 18.067], [5.258, 2.728, 23.816], [3.504, 5.127, 21.81], [1.857, 2.415, 18.692], [5.139, 1.004, 20.015], [7.006, 5.128, 21.808], [3.507, 2.404, 22.003], [5.256, 5.169, 23.766], [3.507, 3.876, 23.394], [8.76, 2.728, 23.82], [1.755, 1.293, 22.288], [8.672, 8.979, 19.997], [5.258, 7.979, 23.817], [7.008, 3.876, 23.392], [1.758, 5.171, 23.773], [3.156, 2.323, 13.76], [8.439, 2.248, 18.55], [1.79, 6.527, 16.238], [7.654, 2.305, 11.911], [2.153, 4.846, 16.13], [1.361, 0.267, 13.079], [1.688, 9.054, 19.484], [10.091, 8.996, 15.995], [9.992, 1.652, 16.015], [3.672, 6.373, 18.183], [1.861, 6.358, 20.078], [3.88, 4.622, 15.633], [8.771, 6.303, 20.141], [0.287, 8.731, 14.348], [3.282, 0.914, 18.125], [6.948, 5.235, 15.231], [9.039, 3.906, 19.468], [4.575, 1.344, 14.303], [8.762, 2.76, 16.687], [5.381, 7.495, 17.642], [8.188, 6.545, 14.511], [1.429, 1.804, 14.005], [1.249, 4.133, 14.673], [8.22, 7.937, 13.143]]}, "structure_after_r2SCAN": {"cell_angstrom": [10.5, 10.5, 29.0], "elements": "Si O Si Si Si O O O O Si O O Si O O O O O Si O O Si O O Si Si O Si O Si O O O O Si O O Si O Si O O O Si Si O Si Si Si O Si O O O Si O O O O O O O O Si O O O O O Si O O O Hf Hf Hf Hf Hf Hf O Hf O Hf O O O O O Hf Hf O O O O Hf O O O Hf O O O O O Hf O O O O Hf Hf Hf Hf O O O O O O O O Hf O Hf O O O Hf O O O O Hf O O O O Hf O Hf O O Hf O O Sn O O Ti O O Ti Ti O O O O O O O O Ti O Ti Sn Ti O O", "tags": "111101100011101111100011001001100010010001111001001111000110010000110111121221211111212122211222211112121211212212112211112112211122112222221222111111111111111111111111", "positions_angstrom": [[8.762, 8.766, 11.844], [8.449, 10.343, 12.059], [4.878, 8.755, 10.069], [2.467, 7.574, 9.417], [8.864, 7.868, 6.338], [10.098, 1.929, 11.566], [1.94, 6.694, 10.682], [5.533, 2.681, 6.676], [7.373, 4.471, 6.036], [2.384, 2.802, 8.891], [9.372, 5.099, 13.535], [9.239, 4.11, 10.282], [5.145, 6.194, 11.623], [10.433, 10.126, 8.567], [3.268, 8.933, 9.778], [8.586, 1.158, 9.724], [8.128, 8.333, 10.429], [3.206, 1.631, 9.656], [7.452, 7.559, 9.207], [9.747, 3.645, 5.387], [7.304, 3.575, 8.48], [9.928, 2.061, 5.767], [6.261, 5.96, 12.752], [10.385, 8.659, 11.674], [4.35, 5.27, 8.796], [6.373, 3.944, 7.186], [2.345, 8.353, 12.584], [0.784, 9.171, 7.554], [3.167, 4.187, 8.676], [2.338, 6.779, 12.263], [1.283, 6.166, 13.284], [6.188, 0.344, 5.657], [8.029, 0.079, 7.502], [1.421, 7.861, 8.24], [0.016, 3.305, 10.836], [2.064, 2.247, 7.428], [4.922, 0.519, 8.009], [5.932, 2.28, 12.052], [10.311, 8.581, 6.417], [8.949, 4.845, 6.168], [3.718, 6.763, 8.875], [5.315, 3.477, 12.948], [3.759, 5.963, 12.563], [8.433, 4.635, 9.006], [4.733, 1.069, 9.59], [1.906, 10.106, 6.871], [2.13, 1.106, 6.295], [8.63, 1.268, 11.35], [5.07, 1.144, 6.509], [5.334, 5.141, 7.527], [0.919, 9.087, 12.856], [5.057, 7.773, 11.337], [5.24, 10.274, 10.413], [7.634, 5.966, 9.478], [7.746, 10.481, 5.896], [3.649, 1.097, 5.711], [9.071, 6.394, 5.663], [5.072, 5.244, 10.3], [3.491, 9.801, 14.476], [9.815, 1.931, 7.396], [0.899, 1.515, 5.296], [5.521, 0.934, 12.892], [9.45, 4.824, 7.725], [9.256, 0.728, 8.335], [8.181, 7.773, 7.823], [7.981, 8.925, 5.457], [0.807, 4.102, 11.969], [5.484, 2.236, 10.456], [8.751, 1.072, 5.179], [0.419, 4.813, 13.37], [5.947, 8.131, 9.005], [0.998, 3.052, 9.616], [3.334, 2.896, 18.519], [6.516, 8.603, 23.206], [2.648, 9.867, 16.23], [8.266, 6.019, 22.107], [4.764, 0.768, 22.104], [2.97, 4.594, 19.537], [4.764, 6.017, 22.108], [4.874, 6.716, 15.724], [6.639, 4.597, 19.481], [1.154, 3.294, 19.921], [4.746, 1.496, 18.027], [1.091, 8.672, 16.561], [1.263, 9.898, 23.575], [8.902, -0.325, 15.535], [-0.481, 4.611, 21.627], [-0.43, 6.176, 18.091], [-0.484, 8.606, 23.206], [1.264, 6.018, 22.111], [-0.488, 9.86, 21.622], [3.429, 8.448, 17.555], [6.129, 2.868, 18.606], [3.013, 9.855, 21.62], [-0.485, 3.354, 23.208], [6.516, 1.88, 21.816], [1.263, 2.204, 23.632], [6.505, 0.368, 18.022], [8.176, 7.163, 18.105], [9.435, 8.774, 17.701], [-0.437, 0.964, 18.02], [8.266, 7.455, 23.633], [1.204, 0.518, 20.014], [4.764, 9.896, 23.577], [6.401, 9.442, 19.505], [-0.484, 7.136, 21.816], [1.222, 0.952, 15.745], [4.414, 1.07, 16.101], [8.263, 9.897, 23.581], [3.085, 9.473, 19.566], [8.266, 0.768, 22.106], [3.015, 8.604, 23.205], [9.968, 9.748, 19.414], [1.265, 7.458, 23.635], [4.795, 5.308, 20.023], [6.491, 5.8, 17.931], [6.517, 9.854, 21.621], [3.014, 7.13, 21.819], [4.713, 8.389, 19.845], [0.893, 3.642, 17.43], [8.551, 7.187, 15.849], [5.045, 4.923, 14.338], [-0.486, 1.888, 21.813], [1.468, 7.07, 17.85], [9.877, 1.968, 14.265], [6.516, 7.13, 21.817], [8.262, 4.646, 23.578], [-0.361, 4.662, 19.453], [8.282, 0.541, 19.963], [6.378, 8.236, 17.787], [4.765, 2.204, 23.63], [3.011, 4.603, 21.625], [1.392, 1.927, 18.505], [4.671, 0.484, 19.875], [6.512, 4.604, 21.622], [3.014, 1.881, 21.817], [4.763, 4.645, 23.58], [3.014, 3.352, 23.208], [8.266, 2.205, 23.634], [1.262, 0.77, 22.102], [8.196, 8.464, 19.735], [4.765, 7.455, 23.631], [6.515, 3.352, 23.206], [1.265, 4.647, 23.587], [2.98, 2.014, 13.751], [7.96, 1.757, 18.374], [1.407, 6.09, 16.062], [7.552, 2.303, 11.942], [1.932, 4.438, 16.05], [1.156, 0.173, 12.932], [1.239, 8.553, 19.338], [9.769, 8.629, 15.766], [9.6, 1.291, 15.877], [3.192, 5.899, 17.994], [1.364, 5.863, 19.9], [3.682, 4.187, 15.592], [8.288, 5.819, 19.922], [0.228, 8.595, 14.218], [2.818, 0.411, 18.032], [6.826, 4.95, 15.067], [8.555, 3.427, 19.264], [4.286, 0.903, 14.218], [8.265, 2.296, 16.521], [4.923, 7.023, 17.396], [7.918, 6.264, 14.102], [1.177, 1.638, 13.969], [1.088, 3.822, 14.49], [8.197, 7.926, 13.085]]}, "run_times": ["melt and quench of 2 cells with the learned potential PET-MAD, 64 runs (168 atoms): 2,200 to 5,316 s each on 4 vCPUs (AMD EPYC, Intel Xeon).", "r²SCAN relaxation, 128 runs (168 atoms): 105 to 1,274 s each on 16 vCPUs (AMD EPYC, Intel Xeon).", "HSE06 single point, 4 runs (168 atoms): 670 to 1,073 s each on 16 vCPUs (AMD EPYC, Intel Xeon)."]}